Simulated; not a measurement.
{"formula": "WOs3", "space_group": "P6_3/mmc", "property": "orbital make-up of the electronic states", "method": {"name": "r²SCAN, with Löwdin's projections of the states", "program": "our DFT code", "known_error": "In our tests on 61 crystals, our DFT code and VASP agreed within 0.05 eV on a centre and 1 point on a share nine times in ten, but another choice of orbitals often changes a share by 10 to 60% of itself, and typically moves a centre by 0.1 eV, or by 0.3 for an early metal's d and 0.7 for a metal's p."}, "notes": ["Our DFT code projects the states on free atoms' orbitals, made orthogonal by Löwdin's method, and our own script averages over energy, so counts and shares are approximate.", "A shell's centre is the mean energy of the middle 80% of its filled states, over all its element's atoms, and its marks are the means around their 10% and 90% points. Its count includes its share of the bonds, so a formally empty shell has one too.", "Energies are from the Fermi level, and states are counted down to −12 eV, or −17 for W 5d. A shell may have gaps between its marks, so its centre is a mean and needn't be a level. Weight in a distant band can pull a mark far out, and the centre too.", "Densities of states are of both spins, and are converged to about 5%, except beside narrow peaks and in dips. Those at the Fermi level are averaged over about 0.1 eV, so beside a steep edge they take in its tail.", "The rest of the states lies in shells that aren't named, such as most elements' outer s, or in no orbital, as between the atoms. Most metals' empty p shells aren't projected on, so their neighbours' counts and shares take in part of that weight.", "These states are calculated without spin–orbit coupling, which would split Os 5d and W 5d."], "values": {"filled_shells": {"W 5d": {"electrons_per_atom": 4.9, "centre_eV": -3.13, "lower_mark_eV": -6.3, "upper_mark_eV": -0.6}, "Os 5d": {"electrons_per_atom": 6.9, "centre_eV": -3.35, "lower_mark_eV": -6.2, "upper_mark_eV": -0.8}}, "states_at_the_fermi_level_per_eV_per_atom": 0.79, "mean_states_per_eV_per_atom_in_ranges_from_the_fermi_level": {"−1.5 to 0 eV": 1.0, "−0.3 to 0 eV": 0.81, "0 to 0.3 eV": 0.71, "0 to 1.5 eV": 0.47}, "shares_at_the_fermi_level_percent": {"Os 5d": 76, "W 5d": 13, "the rest": 10}, "states_at_the_fermi_level_per_eV_per_atom_of_its_element": {"W 5d": 0.42, "Os 5d": 0.81}}, "structure": {"cell": {"a": 5.518, "c": 4.384}, "sites": [["W", "2c", "1/3", "2/3", 0.25], ["Os", "6h", 0.8337, 0.6674, 0.25]], "relaxed_in": "r²SCAN", "starting_structure": "a calculated one from the Materials Project"}, "ground_state": {"method": "r²SCAN", "program": "our DFT code", "energy_above_hull_meV_per_atom": 0, "magnetic_order": "none"}, "notes_on_the_results": {"notes": ["Within 1.5 eV of the Fermi level the density of states, per eV and atom and averaged over about 0.1 eV, is highest (1.38) at −1.35 eV. Within 1.5 eV of the Fermi level it is lowest (0.34) at +0.80 eV."]}, "run_times": {"this_property": ["Our DFT code, r²SCAN single point with density of states (8 atoms, 8×8×8 k-mesh, 2,940-point k-mesh for the density of states): 42 s on 4 vCPUs (Intel Xeon)."]}}